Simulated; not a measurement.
{"formula": "RbNpCl6", "space_group": "P-31c", "property": "magnetic ground state among collinear orders", "method": {"name": "r²SCAN+U (U = 1 eV on Np)", "program": "dft", "known_error": "Our tests don't give its error for the magnetic order of a compound of Np or Pu, and it can choose the wrong order, or give one to a crystal that really has none."}, "notes": ["The moments are spins alone, and a site's is that within a sphere whose radius is about 0.4 of its atom's shortest bond.", "The values with spin–orbit coupling rest on a further run, with no atom moved and the spins started along c. All the others leave it out. A small change in an actinide's spin doesn't show that the coupling matters little.", "The moments on neptunium are the spins alone, without the orbital moment, which opposes the spin and is usually as large or larger. The real moments on neptunium, and their order, may be quite different, or they may vanish.", "With spin–orbit coupling a gap in r²SCAN+U is usually too narrow, so it needn't be nearer the real one than the gap without."], "caution": "Some of these results are doubtful; see the notes after them.", "structure": {"cell": {"a": 6.96, "c": 13.081}, "sites": [["Rb", "2c", "1/3", "2/3", 0.25], ["Np", "2b", 0, 0, 0], ["Cl", "12i", 0.0706, 0.3237, 0.6126]], "relaxed_in": "r²SCAN+U (U = 1 eV on Np)", "starting_structure": "a calculated one from the Alexandria database"}, "values": {"magnetic_order": "antiferromagnetic", "kind_of_order_is_decided_in_this_method": false, "net_moment_μB_per_formula_unit": 0.0, "site_moments_μB": {"Np": [2.22, -2.22], "Cl": [0.06, -0.06]}, "with_spin_orbit": {"sizes_of_spin_moments_μB": {"Np": 2.06}}, "without_it_on_the_same_k_points": {"sizes_of_spin_moments_μB": {"Np": 2.22}}, "list_of_orders": [{"order": "the ground state's order (spins opposed in all of the Np–Np pairs at 6.54 Å and 2/3 at 6.96 Å)", "energy_meV_per_magnetic_atom": -0.5}, {"order": "spins opposed in half of the Np–Np pairs at 6.54 Å and 2/3 at 6.96 Å", "energy_meV_per_magnetic_atom": -0.5}, {"order": "spins opposed in none of the Np–Np pairs at 6.54 Å and 2/3 at 6.96 Å", "energy_meV_per_magnetic_atom": -0.4}, {"order": "spins opposed in half of the Np–Np pairs at 6.54 Å and none at 6.96 Å", "energy_meV_per_magnetic_atom": -0.2}, {"order": "parallel spins", "energy_meV_per_magnetic_atom": 0}]}, "ground_state": {"method": "r²SCAN+U", "program": "dft", "energy_above_hull_meV_per_atom": 29}, "notes_on_the_results": {"notes": ["By their coarse meshes of k-points, the list's energies can be several meV off.", "The lowest orders that were compared lie within 1 meV per magnetic atom of each other, so in this method the crystal would order only below about 10 K, if at all, unless other pairs of spins couple more strongly.", "The magnetic order is undecided, since the lowest states are too close to rank with confidence. One of them has a net moment of 2.0 μB per formula unit, and the values are for another. Spins are opposed in all of the Np–Np pairs at 6.54 Å and in 2/3 at 6.96 Å. The spins form alternating (102) layers, 4.4 Å apart. With its spins parallel, the net moment is 2.00 μB per formula unit, which counts the spin outside the spheres too.", "This is the lowest state found from seven collinear starts. The list's distances and energies, per Np, are from rougher runs with fewer k-points, on the structure relaxed from parallel spins. With the full k-points, and relaxed only where that promised a gain, this state lies 0.4 meV per Np below parallel spins. Relaxing this order promised next to no gain, so its structure is the one to which the parallel start relaxed. The gap depends on the order: in r²SCAN+U and on the same k-points, another state, with a net moment of 2.0 μB per formula unit, has a gap that is 0.10 eV narrower. The list leaves out further states, from −0.1 up.", "The electrons with a U may settle in several states, and this is the lowest that a search found in this cell.", "The ground state's band edges weren't searched for again with spin–orbit coupling, so its gap with that may be too wide."]}}